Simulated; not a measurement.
{"series": "Exchange of Et in HfEt4 with a co-reactant, in the gas", "what_changes": "the co-reactant", "about": "These values are gathered from the members' own records, and the series may have further members that aren't given here. A pair of members is compared in the methods that have both. The methods disagree on it if two put it in opposite orders, each by more than any stated margin, and it's otherwise too close to tell if one is within that margin. Signs are counted likewise. A percentage is null where the mean size is within the margin. Agreement between methods doesn't show that they're right.", "quantities": [{"quantity": "the reaction's enthalpy at 298 K, in kJ/mol", "methods_and_checks": ["Single points, in Gaussian bases, on PBE0-D3(BJ) structures, with shared vibrational and spin–orbit terms. CCSD(T) is in a triple-zeta basis, with MP2's correction to quadruple zeta. A member may never have been made. The check that follows covers only the members that are marked as within it. On 30 measured exchange enthalpies (nearly all the mean, per ligand, of replacing all of a centre's halides, methyls or hydrides with HF or water), ωB97M-V is off by a mean of 5 kJ/mol (11%), and passes the marks that were set beforehand."], "members": [{"member": "HF, which leaves F on the centre and gives H–Et", "note": "It's within the check.", "ωB97M-V": -247.1, "PBE0-D3(BJ)": -239.9, "r²SCAN-D4": -251.4, "ωB97M(2)": -246.7, "CCSD(T)": -251.0}, {"member": "NH3, which leaves NH2 on the centre and gives H–Et", "ωB97M-V": -126.4, "PBE0-D3(BJ)": -121.9, "r²SCAN-D4": -125.8, "ωB97M(2)": -127.1, "CCSD(T)": -129.9}, {"member": "H2O, which leaves OH on the centre and gives H–Et", "ωB97M-V": -198.6, "PBE0-D3(BJ)": -189.6, "r²SCAN-D4": -197.3, "ωB97M(2)": -199.1, "CCSD(T)": -204.4}, {"member": "H2S, which leaves SH on the centre and gives H–Et", "ωB97M-V": -150.1, "PBE0-D3(BJ)": -152.5, "r²SCAN-D4": -155.1, "ωB97M(2)": -153.5, "CCSD(T)": -154.2}], "agreement": {"margin": 4.0, "all methods": {"on_each_member's_sign": {"agree": 4, "disagree": 0}, "on_each_pair's_order": {"agree": 6, "disagree": 0}}, "PBE0-D3(BJ) against ωB97M-V": {"on_each_member's_sign": {"agree": 4, "disagree": 0}, "on_each_pair's_order": {"agree": 6, "disagree": 0}, "mean_difference": 4.57, "mean_absolute_difference_as_percent_of_the_mean_size": 3.2, "mean_absolute_difference_in_changes_between_members_as_percent_of_their_mean_size": 9.0}, "r²SCAN-D4 against ωB97M-V": {"on_each_member's_sign": {"agree": 4, "disagree": 0}, "on_each_pair's_order": {"agree": 6, "disagree": 0}, "mean_difference": -1.85, "mean_absolute_difference_as_percent_of_the_mean_size": 1.6, "mean_absolute_difference_in_changes_between_members_as_percent_of_their_mean_size": 5.8}, "ωB97M(2) against ωB97M-V": {"on_each_member's_sign": {"agree": 4, "disagree": 0}, "on_each_pair's_order": {"agree": 6, "disagree": 0}, "mean_difference": -1.05, "mean_absolute_difference_as_percent_of_the_mean_size": 0.7, "mean_absolute_difference_in_changes_between_members_as_percent_of_their_mean_size": 2.8}, "CCSD(T) against ωB97M-V": {"on_each_member's_sign": {"agree": 4, "disagree": 0}, "on_each_pair's_order": {"agree": 6, "disagree": 0}, "mean_difference": -4.33, "mean_absolute_difference_as_percent_of_the_mean_size": 2.4, "mean_absolute_difference_in_changes_between_members_as_percent_of_their_mean_size": 1.7}}}, {"quantity": "the saddle point's enthalpy over the separate reactants at 298 K, in kJ/mol", "methods_and_checks": ["Single points, in Gaussian bases, on PBE0-D3(BJ) structures, with shared vibrational and spin–orbit terms. CCSD(T) is in a triple-zeta basis, with MP2's correction to quadruple zeta. A member may never have been made. The check that follows covers only the members that are marked as within it. A check on 9 measured activation energies (of β-hydride elimination from alkyls of B, Al and Ga, and of the decay of SiH4, Si2H6 and GeH4) missed its marks, as only 5 gave a saddle in PBE0. With ωB97M-V added for such saddles, 9 of the same cases give one, and ωB97M-V is off by a mean of 10 kJ/mol (6.3%), and most on Si2H6, whose saddle lies under its products. Its changes between like molecules are 83% off, and too few are clear for a verdict. Any complex of the two reactants isn't calculated here. Where a Lewis acid meets a base such as NH3 or H2O, the barrier from their complex can be higher by 100 kJ/mol or more."], "members": [{"member": "NH3, which leaves NH2 on the centre and gives H–Et", "ωB97M-V": 23.2, "PBE0-D3(BJ)": 16.1, "r²SCAN-D4": 13.2, "ωB97M(2)": 22.1, "CCSD(T)": 20.5}, {"member": "H2O, which leaves OH on the centre and gives H–Et", "note": "The saddle lies below the separate reactants, which first bind to each other.", "ωB97M-V": -21.9, "PBE0-D3(BJ)": -22.6, "r²SCAN-D4": -29.5, "ωB97M(2)": -22.0, "CCSD(T)": -22.4}, {"member": "H2S, which leaves SH on the centre and gives H–Et", "ωB97M-V": 11.2, "PBE0-D3(BJ)": -1.9, "r²SCAN-D4": -4.6, "ωB97M(2)": 8.3, "CCSD(T)": 7.4}], "agreement": {"margin": 4.0, "all methods": {"on_each_member's_sign": {"agree": 2, "disagree": 1}, "on_each_pair's_order": {"agree": 3, "disagree": 0}}, "PBE0-D3(BJ) against ωB97M-V": {"on_each_member's_sign": {"agree": 2, "disagree": 0, "too_close_to_tell": 1}, "on_each_pair's_order": {"agree": 3, "disagree": 0}, "mean_difference": -6.97, "mean_absolute_difference_as_percent_of_the_mean_size": 37.1, "mean_absolute_difference_in_changes_between_members_as_percent_of_their_mean_size": 27.5}, "r²SCAN-D4 against ωB97M-V": {"on_each_member's_sign": {"agree": 2, "disagree": 1}, "on_each_pair's_order": {"agree": 3, "disagree": 0}, "mean_difference": -11.1, "mean_absolute_difference_as_percent_of_the_mean_size": 59.3, "mean_absolute_difference_in_changes_between_members_as_percent_of_their_mean_size": 18.2}, "ωB97M(2) against ωB97M-V": {"on_each_member's_sign": {"agree": 3, "disagree": 0}, "on_each_pair's_order": {"agree": 3, "disagree": 0}, "mean_difference": -1.37, "mean_absolute_difference_as_percent_of_the_mean_size": 7.3, "mean_absolute_difference_in_changes_between_members_as_percent_of_their_mean_size": 6.2}, "CCSD(T) against ωB97M-V": {"on_each_member's_sign": {"agree": 3, "disagree": 0}, "on_each_pair's_order": {"agree": 3, "disagree": 0}, "mean_difference": -2.33, "mean_absolute_difference_as_percent_of_the_mean_size": 12.4, "mean_absolute_difference_in_changes_between_members_as_percent_of_their_mean_size": 7.3}}}]}